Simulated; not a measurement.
{"formula": "TiVO4", "space_group": "Cmmm", "property": "orbital make-up of the electronic states", "method": {"name": "r²SCAN+U (U = 1.4 eV on Ti and 1 eV on V), with Löwdin's projections of the states", "program": "our DFT code", "known_error": "In our tests on eleven compounds of Cr to Ni, VASP's U, which acts on other orbitals than our DFT code's, gave the d states 1 to 9 points more of the valence edge, in one made the lowest empty state another band's, and moved the d states' centre up by up to 0.4 eV and the anion's p down by up to 0.6 in the five where those were compared, while another choice of orbitals often changes a share by 10 to 60% of itself."}, "notes": ["Our DFT code projects the states on free atoms' orbitals, made orthogonal by Löwdin's method, and our own script averages over energy, so counts and shares are approximate.", "A shell's centre is the mean energy of the middle 80% of its filled states, over all its element's atoms, and its marks are the means around their 10% and 90% points. Its count includes its share of the bonds, so a formally empty shell has one too.", "What a shell has below the lowest energy that is counted, as in the 2s bands of N, O and F, is left out, so its count can be short.", "Energies are from the valence-band top, and states are counted down to −12 eV. A shell may have gaps between its marks, so its centre is a mean and needn't be a level. Weight in a distant band can pull a mark far out, and the centre too.", "The U lowers the filled states of the shell that it acts on and raises the empty ones, so these figures depend on its size.", "The shares of the highest filled and the lowest empty state are means over any states that are degenerate with them. Those within 0.3 eV can differ, since a flatter band nearby can outweigh that state.", "The rest of the states lies in shells that aren't named, such as most elements' outer s, or in no orbital, as between the atoms. Most metals' empty p shells aren't projected on, so their neighbours' counts and shares take in part of that weight.", "The remaining notes are on the crystal's structure and ground state.", "r²SCAN+U can choose the wrong magnetic order, or give one to a crystal that really has none.", "A U can give moments to a compound with one d electron that really has none, as it does the metal SrVO₃, and VO₂, whose ions really pair."], "caution": "The crystal's structure or ground state is in some doubt; see the notes after the results.", "structure": {"cell": {"a": 6.364, "b": 6.409, "c": 2.981}, "sites": [["Ti", "2a", 0, 0, 0], ["V", "2c", 0.5, 0, 0.5], ["O", "4h", 0.2007, 0, 0.5], ["O", "4i", 0, 0.3048, 0]], "relaxed_in": "r²SCAN+U (U = 1.4 eV on Ti and 1 eV on V)", "starting_structure": "a calculated one from the Alexandria database"}, "values": {"filled_shells": {"Ti 3d": {"electrons_per_atom": 1.8, "centre_eV": -4.55, "lower_mark_eV": -6.0, "upper_mark_eV": -2.3}, "V 3d": {"electrons_per_atom": 2.9, "centre_eV": -3.42, "lower_mark_eV": -5.9, "upper_mark_eV": -0.2}, "O 2p": {"electrons_per_atom": 4.9, "centre_eV": -3.71, "lower_mark_eV": -5.8, "upper_mark_eV": -1.7}}, "shares_within_0.3_eV_of_the_valence_band_top_percent": {"V 3d": 71, "O 2p": 25, "Ti 3d": 2, "the rest": 2}, "shares_within_0.3_eV_of_the_conduction_band_bottom_percent": {"V 3d": 77, "Ti 3d": 14, "O 2p": 8, "the rest": 1}, "shares_of_the_highest_filled_state_percent": {"V 3d": 64, "O 2p": 32, "Ti 3d": 1, "the rest": 2}, "shares_of_the_lowest_empty_state_percent": {"V 3d": 91, "Ti 3d": 8}}, "ground_state": {"method": "r²SCAN+U", "program": "our DFT code", "energy_above_hull_meV_per_atom": 25, "magnetic_order": "antiferromagnetic"}, "notes_on_the_results": {"notes": ["The remaining notes are on the crystal's structure and ground state.", "Another structure of this formula, one from Alexandria in space group C2/m, lies 20 meV per atom below the crystal.", "The electrons with a U may settle in several states, and this is the lowest that a search found in this cell."]}, "run_times": {"this_property": ["Our DFT code, r²SCAN+U single point with density of states (24 atoms, 150 k-points, 855-point k-mesh for the density of states, spin-polarised): 48 s on 16 vCPUs (AMD EPYC)."]}}